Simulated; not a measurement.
{"formula": "Tb(IO3)3", "space_group": "P2_1/c", "property": "orbital make-up of the electronic states", "method": {"name": "r²SCAN, with Löwdin's projections of the states", "program": "our DFT code", "known_error": "In our tests on 61 crystals, our DFT code and VASP agreed within 0.05 eV on a centre and 1 point on a share nine times in ten, but another choice of orbitals often changes a share by 10 to 60% of itself, and typically moves a centre by 0.1 eV, or by 0.3 for an early metal's d and 0.7 for a metal's p."}, "notes": ["Our DFT code projects the states on free atoms' orbitals, made orthogonal by Löwdin's method, and our own script averages over energy, so counts and shares are approximate.", "A shell's centre is the mean energy of the middle 80% of its filled states, over all its element's atoms, and its marks are the means around their 10% and 90% points. Its count includes its share of the bonds, so a formally empty shell has one too.", "What a shell has below the lowest energy that is counted, as in the 2s bands of N, O and F, is left out, so its count can be short.", "Energies are from the valence-band top, and states are counted down to −12 eV. A shell may have gaps between its marks, so its centre is a mean and needn't be a level. Weight in a distant band can pull a mark far out, and the centre too.", "The shares of the highest filled and the lowest empty state are means over any states that are degenerate with them. Those within 0.3 eV can differ, since a flatter band nearby can outweigh that state.", "The rest of the states lies in shells that aren't named, such as most elements' outer s, or in no orbital, as between the atoms. Most metals' empty p shells aren't projected on, so their neighbours' counts and shares take in part of that weight.", "The d shell of Tb is wide enough to take in part of the neighbours' states, so its weight in the filled states can be too high.", "These states are calculated without spin–orbit coupling, which would split I 5p.", "The remaining notes are on the crystal's structure and ground state.", "Tb is calculated as trivalent, with its 4f electrons held in the core, so their moment and levels are left out. Its PAW file is pslibrary's, regenerated with an added f projector that was set by agreement with VASP.", "Tb's filled 4f level can really lie above the anions' bands, and narrow the gap greatly.", "The gap in r²SCAN is usually too narrow, unless a real 4f level lies inside it.", "The ground state's values with spin–orbit coupling are our DFT code's without it, plus the changes that VASP finds in r²SCAN, since our DFT code can't add it with our PAW files that hold 4f electrons in the core."], "structure": {"cell": {"a": 8.739, "b": 6.019, "c": 16.55, "beta": 114.61}, "sites": [["Tb", "4e", 0.1462, 0.2118, 0.1029], ["I", "4e", 0.0757, 0.185, 0.3563], ["I", "4e", 0.3564, 0.6478, 0.5213], ["I", "4e", 0.4185, 0.5985, 0.8012], ["O", "4e", 0.0569, 0.0583, 0.6882], ["O", "4e", 0.0915, 0.6083, 0.6691], ["O", "4e", 0.1184, 0.1222, 0.4704], ["O", "4e", 0.1288, 0.6211, 0.4892], ["O", "4e", 0.3432, 0.5877, 0.8883], ["O", "4e", 0.3423, 0.1746, 0.2557], ["O", "4e", 0.354, 0.0694, 0.9423], ["O", "4e", 0.3635, 0.0121, 0.6363], ["O", "4e", 0.3954, 0.0257, 0.1183]], "relaxed_in": "r²SCAN", "starting_structure": "a calculated one from the Materials Project"}, "values": {"filled_shells": {"Tb 5d": {"electrons_per_atom": 1.1, "centre_eV": -3.13, "lower_mark_eV": -6.5, "upper_mark_eV": -1.0}, "I 5p": {"electrons_per_atom": 2.2, "centre_eV": -4.91, "lower_mark_eV": -7.0, "upper_mark_eV": -2.1}, "O 2p": {"electrons_per_atom": 4.9, "centre_eV": -2.14, "lower_mark_eV": -5.4, "upper_mark_eV": -0.5}}, "shares_within_0.3_eV_of_the_valence_band_top_percent": {"O 2p": 86, "I 5p": 5, "Tb 5d": 1, "the rest": 8}, "shares_within_0.3_eV_of_the_conduction_band_bottom_percent": {"I 5p": 54, "O 2p": 26, "Tb 5d": 6, "the rest": 15}, "shares_of_the_highest_filled_state_percent": {"O 2p": 87, "I 5p": 6, "the rest": 7}, "shares_of_the_lowest_empty_state_percent": {"I 5p": 54, "O 2p": 25, "Tb 5d": 6, "the rest": 15}}, "ground_state": {"method": "r²SCAN", "program": "our DFT code", "energy_above_hull_meV_per_atom": 0, "magnetic_order_without_4f_moments": "none"}, "run_times": {"this_property": ["Our DFT code, r²SCAN single point with density of states (52 atoms, 36 k-points, 252-point k-mesh for the density of states): 3.1 min on 16 vCPUs (AMD EPYC)."]}}